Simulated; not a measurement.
{"step": "Mo(CH2CHCH2)(CO)* → Mo(CH2CHCH2)* + CO*", "face": "Mo(321)", "about": "Part of a network of reactions for the thermal atomic layer deposition of Mo on itself. The slab was cut from the crystal at rev-vdW-DF2's lattice (a = 3.149 Å), and is 8.2 Å thick, with its lowest 45% of atoms held. It has narrow (110) terraces, between close-packed steps. In rev-vdW-DF2's tests of this slab with Cl, CO and an adatom, a finer k-mesh than the energies' moved an energy of adsorption by up to 0.02 eV (0.9%), a wider cell (where the site was the same) by 0.010 eV (0.5%), and more held layers by 0.007 eV (0.4%), where the percentages are of those energies' mean size.", "method": "Plane-wave PAW DFT in our DFT code. rev-vdW-DF2 made the structures and vibrations, from starts that learned potentials proposed, and r²SCAN+rVV10, optB88-vdW and RPBE are single points on those structures. optB88-vdW is close kin to rev-vdW-DF2, so their agreement shows little, and RPBE has no dispersion, so it binds large fragments too weakly. A star marks what is adsorbed. Each fragment is alone in its cell on a clean face, where a film that grows is crowded and rough. Energies are electronic, with no zero-point energy unless they say so. The slab is Mo66, with its lowest 30 atoms held, in a cell of 1.11 nm² by 25 Å, with a dipole correction. Its k-mesh is 2×2 shifted for structures and 3×3 for energies, which are extrapolated from a Gaussian smearing of 0.2 eV. Each energy had a search for lower electronic states. rev-vdW-DF2's also tested for a magnet, and the other methods have spin only where it found one. Wavenumbers are with the slab held still, so by the reduced mass the stretch of a bond to one of its atoms is too low, by up to about half where that atom is much the lighter. Reactants and products are each at their lowest found, and apart, from runs that aren't among those timed here. Atoms count as bonded within 1.22 times the sum of their covalent radii plus 0.1 Å, and hollows of different stacking aren't told apart.", "search": "The learned potential PET-MAD began 18 scans and 40 guesses with the bonds half made, and refined the lowest, which it also tried at 24 other places. Another learned potential climbed from 32 copies of the lowest tops. DFT tried 3 of the lowest paths, and a lower one may exist. Moves between sites and conformers are taken to be faster than the step. One calculator jumped between all these structures, which is the likely cause of any warning on its trajectory's energy.", "known_errors": ["Against 15 barriers of small molecules on Ru, Rh, Ir and NiAl, derived from measurements (three are those of functionals that match molecular beams, one of them RPBE), the mean absolute error was 0.41 eV (46% of the mean size) in rev-vdW-DF2, 0.50 (55%) in r²SCAN+rVV10, 0.35 (39%) in optB88-vdW and 0.16 (18%) in RPBE. On average rev-vdW-DF2 put the 7 from the gas 0.56 eV (77%) too low, the 5 splittings on the surface 0.29 eV (31%) too low and the 3 recombinations 0.28 eV (22%) too high. In rev-vdW-DF2, 29 differences between them of over 0.2 eV (0.87 on average) were 58% off, and 86% had the right sign. So rev-vdW-DF2 missed our pass mark (0.2 eV and 25%, with differences under 50% off and 85% right in sign). RPBE met it. Trends between faces are barely tested. No measured case had a halogen, a precursor or a large ligand, or was on Mo or a silicide.", "In all 26 whole reactions that were checked against tabulated enthalpies (of metal halides, carbonyls and RuO₄), all four methods put the way from the gaseous precursor to the film too far uphill, by a mean 1.6 to 1.9 eV a molecule (47% to 57% of the mean size). Their spread doesn't show this error, and how it's shared among the steps is unknown.", "A random 162 steps were searched again on PET-MAD alone, about three times as hard and from another seed. In rev-vdW-DF2 its top was over 0.1 eV lower (about 14% of a typical barrier) in 24, and that much higher in 11. Only 10 of the lower ones were converged saddles that lead to the products, and those were at most 0.5 eV lower.", "As a test of the program alone, VASP made r²SCAN+rVV10 single points on the same structures for 1099 steps of smaller fragments without spin. Its barriers differed from our DFT code's by a mean 0.004 eV (0.6% of their mean size), and by at most 0.03."], "outcome": "The top is a saddle that was converged on DFT's forces, with a negative curvature along its mode. DFT relaxations from its two sides gave the structures before and after it. Those could stop at 0.05 eV/Å, so either may be a shelf and no true minimum.", "top_above_the_reactants_eV": {"rev-vdW-DF2": 0.82, "r²SCAN+rVV10": 0.9, "optB88-vdW": 0.8, "RPBE": 0.73, "range": "0.17 eV, 21% of their mean size (0.10 eV without RPBE)"}, "reaction_energy_eV": {"rev-vdW-DF2": 0.36, "r²SCAN+rVV10": 0.47, "optB88-vdW": 0.35, "RPBE": 0.31, "range": "0.16 eV, 43% of their mean size (0.12 eV without RPBE)", "signs": "agree"}, "rates": {"about": "By transition-state theory, at kT/h over the highest in free energy of the top and the two sides, with no tunnelling, diffusion or count of equivalent paths. Where two fragments meet, a constant is per site, and is to be multiplied by both coverages. The adsorbate's atoms vibrate harmonically on a rigid slab, with imaginary modes and those under 50 cm⁻¹ raised to that, which understates the entropy of what is loosely bound.", "°C": [200, 300, 400], "forward": {"rev-vdW-DF2_zero_point_change_to_the_top_eV": -0.02, "rev-vdW-DF2_prefactor_over_the_top_at_300_°C_per_s": "4.7e+12", "log10_rate_constant_per_s": {"rev-vdW-DF2": [4.1, 5.6, 6.7], "r²SCAN+rVV10": [3.2, 4.9, 6.0], "optB88-vdW": [4.4, 5.8, 6.9], "RPBE": [5.0, 6.4, 7.3], "range": [1.8, 1.5, 1.3], "range_without_RPBE": [1.2, 0.9, 0.9]}}, "backward": {"rev-vdW-DF2_zero_point_change_to_the_top_eV": -0.01, "rev-vdW-DF2_prefactor_over_the_top_at_300_°C_per_s": "2.8e+12", "log10_rate_constant_per_s": {"rev-vdW-DF2": [7.6, 8.5, 9.1], "r²SCAN+rVV10": [7.8, 8.7, 9.2], "optB88-vdW": [7.8, 8.6, 9.2], "RPBE": [8.0, 8.8, 9.3], "range": [0.4, 0.3, 0.2], "range_without_RPBE": [0.2, 0.2, 0.1]}}}, "in_rev-vdW-DF2": {"apart": {"Mo(CH2CHCH2)(CO)*": "Mo to 6 Mo; C to 2 Mo; C to 1 Mo; C to 4 Mo; O to 3 Mo", "Mo(CH2CHCH2)*": "Mo to 6 Mo; C to 2 Mo (×2); C to 1 Mo", "CO*": "C to 4 Mo; O to 1 Mo"}, "along_the_path": {"before": {"eV_against_the_top_on_the_structures_mesh": -0.64, "parting_Mo1–C10_Å": 2.03, "bonded": "Mo to 6 Mo; C to 2 Mo (×2); C to 1 Mo; C to 3 Mo; O to 2 Mo"}, "top": {"eV_against_the_top_on_the_structures_mesh": 0.0, "parting_Mo1–C10_Å": 2.91, "bonded": "Mo to 6 Mo; C to 2 Mo (×2); C to 1 Mo; C to 3 Mo; O to 2 Mo"}, "after": {"eV_against_the_top_on_the_structures_mesh": -0.01, "parting_Mo1–C10_Å": 3.14, "bonded": "Mo to 6 Mo; C to 2 Mo (×2); C to 1 Mo; C to 3 Mo; O to 2 Mo"}}, "at_the_top": {"bonds_to_the_slab_Å": {"Mo1–Mo(s)": [2.44, 2.46, 2.8, 2.85, 3.0, 3.15], "C2–Mo(s)": [2.33, 2.4], "C5–Mo(s)": [2.13], "C7–Mo(s)": [2.29, 2.56], "C10–Mo(s)": [1.96, 2.33, 2.37], "O11–Mo(s)": [2.29, 2.35]}, "own_bonds_Å": {"Mo1–C5": 2.51, "C2–C5": 1.49, "C5–C7": 1.47, "C10–O11": 1.28}, "bader_charge_e": -1.83, "bader_charges_e": {"Mo1": 0.18, "C2": -0.36, "C5": -0.27, "C7": -0.31, "C10": 0.02, "O11": -1.13}, "work_function_eV": {"clean": 4.45, "with_it": 4.19}, "d_band_centre_of_the_bonded_atoms_when_clean_eV": -0.18, "largest_move_of_a_slab_atom_Å": 0.2, "wavenumbers_cm-1": "84 107 123 132 157 180 191 205 234 331 346 378 388 476 521 618 646 765 853 902 935 978 1056 1154 1238 1306 1362 1376 2685 2860 2879 2971 3014", "structure_Å": "Mo1 0.00 0.00 0.71; C2 0.12 -3.30 2.04; H3 1.22 -3.23 2.21; H4 -0.33 -4.10 2.64; C5 -0.54 -1.98 2.16; H6 0.04 -1.13 2.62; C7 -2.01 -1.93 2.14; H8 -2.44 -0.96 2.47; H9 -2.56 -2.78 2.57; C10 0.82 2.77 1.03; O11 1.57 3.45 1.82; Mo(s) -1.04 0.02 -1.50; Mo(s) 1.00 -1.84 -1.43; Mo(s) -0.11 2.49 -0.67; Mo(s) 1.95 0.55 -0.68; Mo(s) -2.98 -0.78 0.07; Mo(s) -1.03 -2.55 0.17; Mo(s) 0.92 -4.47 0.10; Mo(s) 2.94 2.92 0.05; Mo(s) 0.93 4.97 0.14"}}, "doubts": ["Some of these results are doubtful; see the notes after them."], "notes_on_the_results": {"doubts": ["On a rigid slab the saddle has no imaginary mode, so its lowest one is left out of the rates."]}, "run_times": ["a search for a fragment's poses with the learned potential PET-MAD (77 atoms): 537 s on 16 vCPUs (AMD EPYC).", "a search for a step's saddles with the learned potential PET-MAD (77 atoms): 894 s on 16 vCPUs (AMD EPYC).", "rev-vdW-DF2 search for a saddle and its ends in our DFT code, with the learned potential PET-MAD choosing the steps, 2 runs (77 atoms): 356 to 2,938 s each on 16 vCPUs (AMD EPYC, Intel Xeon).", "rev-vdW-DF2 relaxation of a slab in our DFT code (66 atoms): 29 s on 16 vCPUs (AMD EPYC).", "rev-vdW-DF2 single point on a slab in our DFT code, with a search for lower electronic states, 3 runs (66 to 77 atoms): 16 to 462 s each on 16 vCPUs (AMD EPYC).", "r²SCAN+rVV10 single point on a slab in our DFT code, with a search for lower electronic states, 2 runs (66 to 77 atoms): 117 to 239 s each on 16 vCPUs (AMD EPYC, Intel Xeon).", "optB88-vdW single point on a slab in our DFT code, with a search for lower electronic states, 2 runs (66 to 77 atoms): 36 to 58 s each on 16 vCPUs (AMD EPYC).", "RPBE single point on a slab in our DFT code, with a search for lower electronic states, 2 runs (66 to 77 atoms): 34 to 61 s each on 16 vCPUs (AMD EPYC).", "searches for saddles and their ends with a learned potential, and not DFT (77 atoms): 49 s on one shared H100.", "rev-vdW-DF2 force constants of an adsorbate by finite differences in our DFT code, 2 runs (77 atoms): 1,009 to 1,569 s each on 16 vCPUs (Intel Xeon)."]}